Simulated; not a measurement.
{"formula": "ZrTi4S8", "space_group": "R-3m", "property": "relaxed structure and formation energy", "method": {"name": "r²SCAN", "program": "dft", "known_error": "On compounds other than oxides and halides in our tests, it missed measured formation enthalpies by 0.06 eV per atom and volumes by 1.6% on average. Its competing phases and elements may have used one too. Put on one zero, their energies agreed within 0.13 meV per atom in nine of ten, but about one magnetic run in fifty ended in another state."}, "notes": ["A learned potential took the relaxation's first steps, and DFT finished it. No distortion of lower symmetry was looked for, except any that an order of spins or orbitals brings, so the crystal may be unstable against one.", "The hull is built from a list of measured and predicted phases of these elements, in the same method. Most of those were relaxed by a learned potential and then loosely by DFT, which in a few left the potential's cell as it was.", "In our tests the cohesive energies of 22 transition metals missed by 0.4 eV per atom on average, and a compound carries its elements' errors in proportion.", "The states at the Fermi level are averaged over about 0.1 eV.", "A label such as Ti1 counts that element's sites, in the structure's order.", "Our list of phases has no other structure of this formula, so none was compared."], "caution": "Some of these results are doubtful; see the notes after them.", "structure": {"cell": {"a": 6.912, "c": 17.806}, "sites": [["Zr", "3a", 0, 0, 0], ["Ti", "3b", 0, 0, 0.5], ["Ti", "9d", 0.5, 0, 0.5], ["S", "6c", 0, 0, 0.2436], ["S", "18h", 0.1634, 0.8366, 0.5813]], "relaxed_in": "r²SCAN", "before_relaxation": {"source": "a calculated one from the Alexandria database", "space_group": "R-3m", "cell": {"a": 6.9, "c": 17.936}, "sites": [["Zr", "3a", 0, 0, 0], ["Ti", "3b", 0, 0, 0.5], ["Ti", "9d", 0.5, 0, 0.5], ["S", "6c", 0, 0, 0.2438], ["S", "18h", 0.1627, 0.8373, 0.5815]]}}, "values": {"formation_energy_eV_per_atom": -1.655, "energy_above_hull_meV_per_atom": 21, "cohesive_energy_eV_per_atom": 5.35, "band_gap_eV": 0.0, "states_at_fermi_level_per_eV_per_atom": 0.53, "unenhanced_sommerfeld_coefficient_mJ_per_K2_per_mol_of_atoms": 1.24, "density_g_per_cm3": 3.65, "volume_Å3_per_atom": 18.89, "magnetic_order": "ferromagnetic", "kind_of_order_is_decided_in_this_method": false, "net_moment_μB_per_formula_unit": 0.83, "dimensions_of_bonding": 3, "is_polar": false, "nearest_neighbours_Å": {"Ti–S": 2.42, "Zr–S": 2.54}, "neighbours": {"Zr": "6 S at 2.54 Å [ZrS₆ octahedron]", "Ti1": "6 S at 2.43 Å [TiS₆ octahedron]", "Ti2": "6 S (2 at 2.42 and 4 at 2.48 Å) [TiS₆ octahedron]", "S1": "3 Ti at 2.42 Å", "S2": "3 Ti (1 at 2.43 and 2 at 2.48 Å) and 1 Zr at 2.54 Å"}, "shortest_distances_of_other_pairs_Å": {"Ti–Ti": 3.46, "Zr–Ti": 3.58}, "lowest_mixture_of_other_formulas": [{"formula": "Ti2S3", "space_group": "Cc", "share_of_atoms": 0.769, "formation_energy_eV_per_atom": -1.641, "structure_is_by_analogy": true}, {"formula": "ZrS2", "space_group": "P-3m1", "share_of_atoms": 0.231, "formation_energy_eV_per_atom": -1.793, "structure_is_from": "the Materials Project"}], "energy_above_that_mixture_meV_per_atom": 21}, "notes_on_the_results": {"notes": ["Through its 6 S, Zr shares edges with 6 Ti, and corners with 6 Ti. Through its 6 S, Ti1 shares edges with 6 Ti, and corners with 6 Zr. Through its 6 S, Ti2 shares edges with 2 Zr and 6 Ti.", "The formation energy is relative to ω-Zr (lower in r²SCAN than its usual form), ω-Ti (lower in r²SCAN than its usual form) and orthorhombic S₈.", "The relaxed crystal is itself among the listed phases, one from Alexandria.", "The magnetic order is undecided, since the lowest states are too close to rank with confidence. DFT often gives a metal weak moments that the real one lacks, so this one's may not be real."]}, "run_times": {"relaxation_and_ground_state": ["The learned potential PET-MAD, first guess at the structure, which DFT may not use (13 atoms): 12 s on 4 vCPUs (AMD EPYC).", "r²SCAN single point, 5 runs (13 atoms): from 8 s (5×5×5 k-mesh, light settings) to 21 s (128 k-points, spin-polarised, light settings) on 4 vCPUs (AMD EPYC), summing to 74 s.", "r²SCAN single point, 6 runs (spin-polarised): from 10 s (13 atoms, 7×7×7 k-mesh) to 57 s (26 atoms, 64 k-points, light settings) on 16 vCPUs (AMD EPYC), summing to 3.5 min.", "r²SCAN relaxation, 2 runs (13 atoms, 196 k-points, spin-polarised, 5 steps): 19 to 23 s each on 16 vCPUs (AMD EPYC).", "r²SCAN single point (13 atoms, 5×5×5 k-mesh, spin-polarised, light settings): 18 s on 16 vCPUs (AMD EPYC).", "r²SCAN single point with band energies (13 atoms, 7×7×7 k-mesh, bands at 111 k-points, spin-polarised): 38 s on 16 vCPUs (AMD EPYC).", "Together these used 87 vCPU-minutes."]}}